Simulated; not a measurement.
{"formula": "CaRh2In3", "space_group": "Cmcm", "property": "plasma frequency and Fermi velocity", "method": {"name": "r²SCAN", "program": "The DFT code and BoltzTraP2 26.3.1", "known_error": "In our tests on 28 metals, its plasma frequencies missed the measured ones by 13% in the median and were mostly too high, most of all in the magnets Fe and FeSn, at 1.7 and 2.6 times the measured."}, "notes": ["BoltzTraP2 interpolated the bands from 7157 irreducible k-points. The sums over the Fermi surface are at 300 K, without spin–orbit coupling. The plasma frequency is Drude's, unscreened. All electrons are taken to have one mean free path λ, which isn't calculated. Correlations that make electrons heavier are left out."], "values": {"plasma_frequency_eV": 3.71, "rms_fermi_velocity_1e5_m_per_s": 4.75, "resistivity_times_mean_free_path_1e-16_ohm_m2": 19.1, "lowest_plasma_frequency_eV": 2.87, "highest_plasma_frequency_eV": 4.26, "resistivity_times_mean_free_path_along_best_axis_1e-16_ohm_m2": 14.6, "resistivity_times_mean_free_path_along_worst_axis_1e-16_ohm_m2": 28.7}, "structure": {"cell": {"a": 9.723, "b": 8.754, "c": 5.954}, "sites": [["Ca", "4c", 0, 0.1061, 0.25], ["Rh", "8e", 0.271, 0, 0], ["In", "4c", 0, 0.4769, 0.25], ["In", "8g", 0.1795, 0.7656, 0.25]], "relaxed_in": "r²SCAN", "starting_structure": "a calculated one from the Alexandria database"}, "ground_state": {"method": "r²SCAN", "program": "dft", "energy_above_hull_meV_per_atom": 49, "magnetic_order": "none"}, "notes_on_the_results": {"notes": ["The plasma frequency is 4.26 eV along b, 3.85 along a and 2.87 along c, with a root mean square of 3.71. On their own k-mesh, these sums have 0.49 states per eV and atom at the Fermi level.", "The resistivity times λ is 14.6 × 10⁻¹⁶ Ω m² along b, 18.5 along a and 28.7 along c, with a harmonic mean of 19.1."]}, "run_times": {"this_property": ["r²SCAN single point with band energies, 17 runs (12 atoms, 180 k-points): from 10 s (bands at 58 k-points) to 70 s (bands at 1,266 k-points) on 16 vCPUs (AMD EPYC), summing to 10 min.", "BoltzTraP2, band interpolation and Boltzmann transport, 5 runs (12 atoms, 6 bands): from 4 s (58 irreducible k-points) to 40 s (2,532 irreducible k-points) on 4 vCPUs (AMD EPYC), summing to 59 s.", "BoltzTraP2, band interpolation and Boltzmann transport (12 atoms, 6 bands, 7,157 irreducible k-points): 2.7 min on 32 vCPUs (AMD EPYC).", "Together these used 4.2 vCPU-hours."]}}